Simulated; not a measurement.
{"formula": "Ag6Au2Ga", "space_group": "C2/m", "property": "Bader charges", "method": {"name": "r²SCAN, with Bader's analysis of the density", "program": "our DFT code", "known_error": "In our tests on over 100 crystals, our DFT code's and VASP's mean charges of an element differed by 0.01 e in the median, and by about 0.3 e at most, in perchlorates, where our DFT code's match a calculation with all the electrons."}, "notes": ["Sites are numbered by element in the order of the structure's list, and are given only where an element's atoms differ by 0.05 e or more.", "A Bader charge is not an oxidation state: in a salt it's usually smaller, and in an alloy it also counts how the atoms share the space.", "Our own script averages the atoms' charges, and gives any maximum of the density on a bond between two like atoms of a non-metal or metalloid to those atoms.", "Electrons between the atoms, as in an electride, count as an atom's unless the density has a maximum there.", "The values leave out spin–orbit coupling."], "caution": "The crystal's structure or ground state is in some doubt; see the notes after the results.", "values": {"mean_charges_e": {"Ag": 0.05, "Au": -0.43, "Ga": 0.53}, "charges_of_unlike_sites_e": {"Ag1": -0.02, "Ag2": 0.09}, "mean_basin_volumes_Å3": {"Ag": 17.1, "Au": 20.1, "Ga": 13.5}}, "structure": {"cell": {"a": 7.403, "b": 14.31, "c": 2.991, "beta": 99.93}, "sites": [["Ag", "4i", 0.3317, 0, 0.1761], ["Ag", "8j", 0.1615, 0.3303, 0.3175], ["Au", "4g", 0, 0.1528, 0], ["Ga", "2c", 0, 0, 0.5]], "relaxed_in": "r²SCAN", "starting_structure": "a calculated one from the Alexandria database"}, "ground_state": {"method": "r²SCAN", "program": "our DFT code", "energy_above_hull_meV_per_atom": 61, "magnetic_order": "none"}, "repeats": [{"of": "Bader's analysis", "report": ["The program critic2 divided VASP's r²SCAN density of our DFT code's structure among the atoms by Bader's method.", "Bader charges, in e, as each element's mean: Ag +0.05, Au −0.43 and Ga +0.53.", "Where an element's atoms differ, their charges by site are: Ag1 −0.02 and Ag2 +0.09."]}], "notes_on_the_results": {"notes": ["The remaining notes are on the crystal's structure and ground state.", "The crystal's relaxation moved far from the starting structure."]}, "run_times": {"this_property": ["Our DFT code, r²SCAN single point with Bader charges (9 atoms, 648 k-points): 13 s on 16 vCPUs (Intel Xeon)."]}}